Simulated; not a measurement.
{"formula": "FeNi3P2", "space_group": "Ibam", "property": "plasma frequency and Fermi velocity", "method": {"name": "r²SCAN", "program": "The DFT code and BoltzTraP2 26.3.1", "known_error": "In our tests on 28 metals, its plasma frequencies missed the measured ones by 13% in the median and were mostly too high, most of all in the magnets Fe and FeSn, at 1.7 and 2.6 times the measured."}, "notes": ["BoltzTraP2 interpolated the bands from 674 irreducible k-points. The sums over the Fermi surface are at 300 K, without spin–orbit coupling. The plasma frequency is Drude's, unscreened. All electrons are taken to have one mean free path λ, which isn't calculated. Correlations that make electrons heavier are left out.", "The remaining notes are on the crystal's structure and ground state.", "r²SCAN puts the magnetic metals Cr, Fe and Co too low in energy beside many of their compounds, so one that has been made can seem unstable, most of all where that element is among its competing phases."], "values": {"plasma_frequency_eV": 2.31, "rms_fermi_velocity_1e5_m_per_s": 3.12, "resistivity_times_mean_free_path_1e-16_ohm_m2": 32.1, "lowest_plasma_frequency_eV": 1.92, "highest_plasma_frequency_eV": 2.67, "resistivity_times_mean_free_path_along_best_axis_1e-16_ohm_m2": 24.8, "resistivity_times_mean_free_path_along_worst_axis_1e-16_ohm_m2": 43.8}, "structure": {"cell": {"a": 4.859, "b": 11.08, "c": 4.964}, "sites": [["Fe", "4a", 0, 0, 0.25], ["Ni", "4b", 0.5, 0, 0.25], ["Ni", "8j", 0.2467, 0.3165, 0], ["P", "8j", 0.2324, 0.124, 0]], "relaxed_in": "r²SCAN", "starting_structure": "a calculated one from the Alexandria database"}, "ground_state": {"method": "r²SCAN", "program": "dft", "energy_above_hull_meV_per_atom": 67, "magnetic_order": "none"}, "notes_on_the_results": {"notes": ["The plasma frequency is 2.67 eV along c, 2.27 along b and 1.92 along a, with a root mean square of 2.31. On their own k-mesh, these sums have 0.23 states per eV and atom at the Fermi level.", "The resistivity times λ is 24.8 × 10⁻¹⁶ Ω m² along c, 32.8 along b and 43.8 along a, with a harmonic mean of 32.1."]}, "run_times": {"this_property": ["r²SCAN single point with band energies, 5 runs (12 atoms, 320 k-points): from 11 s (bands at 110 k-points) to 22 s (bands at 674 k-points) on 16 vCPUs (AMD EPYC), summing to 79 s.", "BoltzTraP2, band interpolation and Boltzmann transport, 3 runs (12 atoms, 7 bands): from 3 s (110 irreducible k-points) to 5 s (674 irreducible k-points) on 4 vCPUs (AMD EPYC), summing to 12 s.", "Together these used 22 vCPU-minutes."]}}